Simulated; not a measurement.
{"formula": "SrMnInBr5", "space_group": "C2/c", "property": "electric field gradients and quadrupole couplings", "method": {"name": "r²SCAN+U+rVV10 (U = 1.7 eV on Mn)", "program": "dft", "known_error": "In our tests on 74 crystals, none a known magnet or with a U, 83 quadrupole couplings lay typically 10% from the measured ones, but small ones can be far off, and in four salts with nearly degenerate d orbitals Fe's Mössbauer splittings were mostly 1.6 to 3 times too large."}, "notes": ["The gradients are for atoms at rest. Vzz is the tensor's principal value of largest size. A coupling is the size of eQVzz/h, for the isotope's tabulated quadrupole moment Q (Stone, IAEA, INDC(NDS)-0833, 2021). A site's number counts its element's sites in the structure's order.", "Spin–orbit coupling is left out, which can move the gradients at and beside In. In our tests it moved some heavy elements' by next to nothing, and Bi's in Bi₂Se₃ by over half.", "The gradients are those of the magnetic state, whose order, uneven filling of the orbitals or slight distortion can give a site a gradient or an asymmetry that the structure's symmetry forbids. Where it makes a site's atoms differ, the largest is given. An NQR line leaves out the hyperfine field of that order, which would split it.", "The remaining notes are on the crystal's structure and ground state.", "In our tests on five chlorides and bromides, the gap in r²SCAN with a U was up to 1.5 eV too narrow.", "r²SCAN+U+rVV10 can choose the wrong magnetic order, or give one to a crystal that really has none."], "caution": "The crystal's structure or ground state is in some doubt; see the notes after the results.", "values": {"sites": {"Sr": {"Vzz_1e21_V_per_m2": -4.35, "asymmetry": 0.11, "isotope": "87Sr", "quadrupole_coupling_size_MHz": 32.0, "highest_NQR_line_MHz": 5.34}, "Mn": {"Vzz_1e21_V_per_m2": -1.51, "asymmetry": 0.65, "isotope": "55Mn", "quadrupole_coupling_size_MHz": 12.0, "highest_NQR_line_MHz": 3.37}, "In": {"Vzz_1e21_V_per_m2": 6.83, "asymmetry": 0.41, "isotope": "115In", "quadrupole_coupling_size_MHz": 128, "highest_NQR_line_MHz": 21.0}, "Br1": {"Vzz_1e21_V_per_m2": -8.66, "asymmetry": 0.71, "Vzz_axis": "at 83° to its shortest bond (to Sr)", "isotope": "79Br", "quadrupole_coupling_size_MHz": 64.6, "highest_NQR_line_MHz": 34.9}, "Br2": {"Vzz_1e21_V_per_m2": 14.2, "asymmetry": 0.36, "Vzz_axis": "towards a neighbouring Mn", "isotope": "79Br", "quadrupole_coupling_size_MHz": 106, "highest_NQR_line_MHz": 54.2}, "Br3": {"Vzz_1e21_V_per_m2": 13.7, "asymmetry": 0.11, "Vzz_axis": "towards a neighbouring Mn", "isotope": "79Br", "quadrupole_coupling_size_MHz": 103, "highest_NQR_line_MHz": 51.4}}}, "structure": {"cell": {"a": 9.407, "b": 12.78, "c": 10.293, "beta": 112.19}, "sites": [["Sr", "4a", 0, 0, 0], ["Mn", "4e", 0, 0.3211, 0.25], ["In", "4e", 0, 0.6494, 0.25], ["Br", "4e", 0, 0.8894, 0.25], ["Br", "8f", 0.1381, 0.2086, 0.1345], ["Br", "8f", 0.1718, 0.4301, 0.4532]], "relaxed_in": "r²SCAN+U+rVV10 (U = 1.7 eV on Mn)", "starting_structure": "a calculated one from the Alexandria database"}, "ground_state": {"method": "r²SCAN+U+rVV10", "program": "dft", "energy_above_hull_meV_per_atom": 89, "magnetic_order": "antiferromagnetic", "kind_of_order_is_decided_in_this_method": false}, "notes_on_the_results": {"notes": ["By Löwdin's projections, Br1's p orbital along the axis of Vzz holds 1.87 electrons, and the two across it 1.78 each on average; Br2's p orbital along the axis of Vzz holds 1.77 electrons, and the two across it 1.87 each on average; Br3's p orbital along the axis of Vzz holds 1.78 electrons, and the two across it 1.87 each on average. These counts move charge from anions to cations, so they compare only between sites with like neighbours, and to about 0.03 electron. In our tests an imbalance of under 0.2 electron followed the gradient poorly.", "The remaining notes are on the crystal's structure and ground state.", "The magnetic order is undecided, since the lowest states are too close to rank with confidence.", "The gap depends on the order: in r²SCAN+U+rVV10 and on the same k-points, another state, with a net moment of 5.0 μB per formula unit, has a gap that is 0.06 eV narrower."]}, "run_times": {"this_property": ["r²SCAN+U+rVV10 single point with electric field gradients (16 atoms, 84 k-points, spin-polarised): 94 s on 16 vCPUs (Intel Xeon).", "r²SCAN+U+rVV10 single point (16 atoms, 84 k-points, spin-polarised): 2.4 min on 16 vCPUs (Intel Xeon).", "Together these used 63 vCPU-minutes."]}}